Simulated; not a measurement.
{"formula": "Ti3Cu2", "space_group": "I4/mmm", "property": "Bader charges", "method": {"name": "r²SCAN, with Bader's analysis of the density", "program": "our DFT code", "known_error": "In our tests on over 100 crystals, our DFT code's and VASP's mean charges of an element differed by 0.01 e in the median, and by about 0.3 e at most, in perchlorates, where our DFT code's match a calculation with all the electrons."}, "notes": ["Sites are numbered by element in the order of the structure's list, and are given only where an element's atoms differ by 0.05 e or more.", "A Bader charge is not an oxidation state: in a salt it's usually smaller, and in an alloy it also counts how the atoms share the space.", "Our own script averages the atoms' charges, and gives any maximum of the density on a bond between two like atoms of a non-metal or metalloid to those atoms.", "Electrons between the atoms, as in an electride, count as an atom's unless the density has a maximum there."], "structure": {"cell": {"a": 3.081, "c": 15.528}, "sites": [["Ti", "2a", 0, 0, 0], ["Ti", "4e", 0, 0, 0.3847], ["Cu", "4e", 0, 0, 0.2086]], "relaxed_in": "r²SCAN", "starting_structure": "a calculated one from the Alexandria database"}, "values": {"mean_charges_e": {"Ti": 0.5, "Cu": -0.76}, "charges_of_unlike_sites_e": {"Ti1": 0.34, "Ti2": 0.58}, "mean_basin_volumes_Å3": {"Ti": 14.4, "Cu": 15.3}}, "ground_state": {"method": "r²SCAN", "program": "our DFT code", "energy_above_hull_meV_per_atom": 56, "magnetic_order": "none"}, "run_times": {"this_property": ["Our DFT code, r²SCAN single point with Bader charges (5 atoms, 1,152 k-points): 13 s on 4 vCPUs (AMD EPYC)."]}}